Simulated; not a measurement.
{"formula": "Co6Zn2CN", "space_group": "P4/mmm", "property": "electric field gradients and quadrupole couplings", "method": {"name": "r²SCAN", "program": "dft", "known_error": "In our tests on 74 crystals, none a known magnet or with a U, 83 quadrupole couplings lay typically 10% from the measured ones, but small ones can be far off, and in four salts with nearly degenerate d orbitals Fe's Mössbauer splittings were mostly 1.6 to 3 times too large."}, "notes": ["The gradients are for atoms at rest. Vzz is the tensor's principal value of largest size. A coupling is the size of eQVzz/h, for the isotope's tabulated quadrupole moment Q (Stone, IAEA, INDC(NDS)-0833, 2021). A site's number counts its element's sites in the structure's order.", "The gradients are those of the magnetic state, whose order, uneven filling of the orbitals or slight distortion can give a site a gradient or an asymmetry that the structure's symmetry forbids. Where it makes a site's atoms differ, the largest is given. An NQR line leaves out the hyperfine field of that order, which would split it.", "The remaining notes are on the crystal's structure and ground state.", "r²SCAN can give a metal moments that are too large, or that the real one lacks, and can choose the wrong order.", "r²SCAN puts the magnetic metals Cr, Fe and Co too low in energy beside many of their compounds, so this crystal's energy above the hull may be too high."], "caution": "Some of these results are doubtful; see the notes after them.", "values": {"sites": {"Co1": {"Vzz_1e21_V_per_m2": -0.12, "asymmetry": 0.83, "Vzz_axis": "at right angles to c", "isotope": "59Co", "quadrupole_coupling_size_MHz": 1.18, "highest_NQR_line_MHz": 0.235}, "Co2": {"Vzz_1e21_V_per_m2": -3.1, "asymmetry": 0.27, "Vzz_axis": "at right angles to c (towards a neighbouring C)", "isotope": "59Co", "quadrupole_coupling_size_MHz": 31.5, "highest_NQR_line_MHz": 6.71}, "Co3": {"Vzz_1e21_V_per_m2": -2.13, "asymmetry": 0.0, "Vzz_axis": "along c (along its bonds to C and N)", "isotope": "59Co", "quadrupole_coupling_size_MHz": 21.6, "highest_NQR_line_MHz": 4.63}, "Zn": {"Vzz_1e21_V_per_m2": -0.03}, "C": {"Vzz_1e21_V_per_m2": -0.13, "asymmetry": 0.0}, "N": {"Vzz_1e21_V_per_m2": 0.1, "asymmetry": 0.0, "isotope": "14N", "quadrupole_coupling_size_MHz": 0.051, "highest_NQR_line_MHz": 0.038}}}, "structure": {"cell": {"a": 3.717, "c": 7.459}, "sites": [["Co", "2e", 0, 0.5, 0.5], ["Co", "2f", 0, 0.5, 0], ["Co", "2g", 0, 0, 0.2502], ["Zn", "2h", 0.5, 0.5, 0.247], ["C", "1a", 0, 0, 0], ["N", "1b", 0, 0, 0.5]], "relaxed_in": "r²SCAN", "starting_structure": "a calculated one, made by putting other elements into a structure from the Materials Project or the Crystallography Open Database and relaxing it with the learned potential PET-OMat"}, "ground_state": {"method": "r²SCAN", "program": "dft", "energy_above_hull_meV_per_atom": 78, "magnetic_order": "ferromagnetic", "kind_of_order_is_decided_in_this_method": false}, "notes_on_the_results": {"notes": ["At Co1, a coarser mesh of k-points changes the gradient by 9%.", "By Löwdin's projections, Co1's d orbitals hold 7.86 electrons, and dxy + dx²−y² − (dxz + dyz)/2 − dz² is −0.23, with z along the axis of Vzz; Co2's d orbitals hold 7.89 electrons, and dxy + dx²−y² − (dxz + dyz)/2 − dz² is +0.34, with z along the axis of Vzz; Co3's d orbitals hold 7.87 electrons, and dxy + dx²−y² − (dxz + dyz)/2 − dz² is +0.37, with z along the axis of Vzz. These counts move charge from anions to cations, so they compare only between sites with like neighbours, and to about 0.03 electron. A positive imbalance makes Vzz more positive, but uneven p orbitals, which aren't counted, often outweigh it.", "At Zn, C and N, a coarser mesh of k-points may change the gradient by up to a quarter, or by 0.04 × 10²¹ V/m² where it is small.", "At Zn the asymmetry comes out as 0.00, and 67Zn's coupling and highest NQR line as 0.098 and 0.029 MHz. Only Vzz is given as a value, and it shows only that the gradient is near zero, since in a metal so small a one may be mostly the k-mesh's noise.", "Where the asymmetry is near 1, Vzz's sign and axis say little.", "The remaining notes are on the crystal's structure and ground state.", "The magnetic order is undecided, since the lowest states are too close to rank with confidence."]}, "run_times": {"this_property": ["r²SCAN single point with electric field gradients, 2 runs (10 atoms, spin-polarised): 43 s (1,728 k-points) and 83 s (3,872 k-points) on 16 vCPUs (AMD EPYC).", "r²SCAN single point (10 atoms, 968 k-points, spin-polarised): 34 s on 16 vCPUs (AMD EPYC).", "Together these used 43 vCPU-minutes."]}}